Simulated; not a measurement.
{"formula": "Sc3NbN4", "space_group": "Cmmm", "property": "electric field gradients and quadrupole couplings", "method": {"name": "r²SCAN", "program": "dft", "known_error": "In our tests on 74 crystals, 83 quadrupole couplings of various elements lay typically 10% from the measured ones, and within 25% four times in five, though small ones can be far off."}, "notes": ["The gradients are for atoms at rest. Vzz is the tensor's principal value of largest size. A coupling is the size of eQVzz/h, for the isotope's tabulated quadrupole moment Q (Stone, IAEA, INDC(NDS)-0833, 2021). A site's number counts its element's sites in the structure's order."], "caution": "Some of these results are doubtful; see the notes after them.", "values": {"sites": {"Sc1": {"Vzz_1e21_V_per_m2": -0.16, "asymmetry": 0.25, "isotope": "45Sc", "quadrupole_coupling_size_MHz": 0.826, "highest_NQR_line_MHz": 0.176}, "Sc2": {"Vzz_1e21_V_per_m2": -0.28, "asymmetry": 0.8, "isotope": "45Sc", "quadrupole_coupling_size_MHz": 1.49, "highest_NQR_line_MHz": 0.298}, "Nb": {"Vzz_1e21_V_per_m2": 2.47, "asymmetry": 0.18, "Vzz_axis": "along c", "isotope": "93Nb", "quadrupole_coupling_size_MHz": 19.1, "highest_NQR_line_MHz": 3.18}, "N1": {"Vzz_1e21_V_per_m2": -0.33, "asymmetry": 0.69, "isotope": "14N", "quadrupole_coupling_size_MHz": 0.164, "highest_NQR_line_MHz": 0.151}, "N2": {"Vzz_1e21_V_per_m2": 0.34, "asymmetry": 0.49, "isotope": "14N", "quadrupole_coupling_size_MHz": 0.168, "highest_NQR_line_MHz": 0.147}}}, "structure": {"cell": {"a": 6.331, "b": 8.904, "c": 3.139}, "sites": [["Sc", "2a", 0, 0, 0], ["Sc", "4f", 0.25, 0.25, 0.5], ["Nb", "2b", 0.5, 0, 0], ["N", "4h", 0.2539, 0, 0.5], ["N", "4i", 0, 0.2543, 0]], "relaxed_in": "r²SCAN", "starting_structure": "a calculated one from the Alexandria database"}, "ground_state": {"method": "r²SCAN", "program": "dft", "energy_above_hull_meV_per_atom": 47, "magnetic_order": "none"}, "notes_on_the_results": {"notes": ["By Löwdin's projections, Nb's d orbitals hold 3.72 electrons, and dxy + dx²−y² − (dxz + dyz)/2 − dz² is +0.05, with z along the axis of Vzz. These counts move charge from anions to cations, so they compare only between sites with like neighbours, and to about 0.03 electron. A positive imbalance makes Vzz more positive, but uneven p orbitals, which aren't counted, often outweigh it.", "At Sc1, Sc2, N1 and N2, a coarser mesh of k-points may change the gradient by up to a quarter, or by 0.04 × 10²¹ V/m² where it is small.", "Where the asymmetry is near 1, Vzz's sign and axis say little."]}, "run_times": {"this_property": ["r²SCAN single point with electric field gradients, 2 runs (8 atoms): 7 s (2,000 k-points) and 15 s (4,394 k-points) on 16 vCPUs (AMD EPYC).", "r²SCAN single point (8 atoms, 960 k-points): 9 s on 4 vCPUs (AMD EPYC).", "Together these used 6.5 vCPU-minutes."]}}